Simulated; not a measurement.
{"step": "SiH2Cl2* → SiH2Cl* + Cl*", "covered_by": "Si*, 18 in the cell, or 15.6 a nm²", "face": "NiSi₂(111)", "about": "Part of a network of reactions for the thermal atomic layer deposition of NiSi2 on itself. The slab was cut from the crystal at rev-vdW-DF2's lattice (a = 5.437 Å), and is 10.9 Å thick, with its lowest 50% of atoms held and Si outermost. In rev-vdW-DF2 it had the lowest surface energy of 18 endings of 9 low-index faces that aren't polar, each in its smallest cell, at chemical potentials midway between those of the film's equilibria with its two neighbouring solids. In rev-vdW-DF2's tests of this slab with Cl, CO and an adatom, a finer k-mesh than the energies' moved an energy of adsorption by up to 0.02 eV (2.5%), a wider cell (where the site was the same) by 0.009 eV (1.1%), and more held layers by 0.01 eV (1.2%), where the percentages are of those energies' mean size.", "method": "Plane-wave PAW DFT in our DFT code. rev-vdW-DF2 made the structures and vibrations, from starts that learned potentials proposed, and r²SCAN+rVV10, optB88-vdW and RPBE are single points on those structures. optB88-vdW is close kin to rev-vdW-DF2, so their agreement shows little. RPBE has no dispersion, so it binds large fragments too weakly, to the slab and to each other. A star marks what is adsorbed. Energies are electronic, with no zero-point energy unless they say so. PET-MAD ran with D3 dispersion. The slab is Ni36Si72, with its lowest 54 atoms held, in a cell of 1.15 nm² by 32.5 Å, with a dipole correction. Its k-mesh is 2×2 shifted for structures and 3×3 shifted for energies, which are extrapolated from a Gaussian smearing of 0.2 eV. Each energy had a search for lower electronic states. rev-vdW-DF2's also tested for a magnet, and the other methods have spin only where it found one. In a bond or a structure the slab's atoms are marked (s) and the layer's (l), and z is from the slab's highest atom under the layer alone. Atoms count as bonded within 1.22 times the sum of their covalent radii plus 0.1 Å, and hollows of different stacking aren't told apart. Wavenumbers are with the slab held still, so by the reduced mass the stretch of a bond to one of its atoms is too low, by up to about half where that atom is much the lighter. The layer is held still too, so the stretch of a heavy atom's bond to one of its light atoms can be several times too low. The layer serves as the surface. Its atoms stay near their places in the lowest arrangement found in which all touch the slab, and none of the slab's moves by over about 1.8 Å. Each energy is taken against that layer alone. Whatever the equation names is added to the whole layer. Whether such a layer would form, or last at a process's temperature, isn't tested here. Each reactant and product is at its lowest found, in a cell of its own with the whole layer. But SiH2Cl2* was sought by landing the free molecule, so a lower form may lie behind a barrier. A path may pass through such a form, and the values still count from the given one.", "the_layer_alone_in_rev-vdW-DF2": {"copies_by_their_bonds": {"Si to 1 Ni and 3 Si": 9, "Si to 1 Si": 9}, "contacts_of_bonding_length_between_copies": {"Si–Si": 27}}, "search": "The learned potential PET-MAD began 18 scans and 40 guesses with the bonds half made, and refined the lowest. DFT tried 2 of its lowest paths, and a lower one may exist. Moves between sites are taken to be faster than the step.", "known_errors": ["Against 15 barriers of small molecules on Ru, Rh, Ir and NiAl, derived from measurements (three are those of functionals that match molecular beams, one of them RPBE), the mean absolute error was 0.41 eV (46% of the mean size) in rev-vdW-DF2, 0.50 (55%) in r²SCAN+rVV10, 0.35 (39%) in optB88-vdW and 0.16 (18%) in RPBE. On average rev-vdW-DF2 put the 7 from the gas 0.56 eV (77%) too low, the 5 splittings on the surface 0.29 eV (31%) too low and the 3 recombinations 0.28 eV (22%) too high. In rev-vdW-DF2, 29 differences between them of over 0.2 eV (0.87 on average) were 58% off, and 86% had the right sign. So rev-vdW-DF2 missed our pass mark (0.2 eV and 25%, with differences under 50% off and 85% right in sign). RPBE met it. Trends between faces are barely tested. No measured case had a halogen, a precursor or a large ligand, or was on Mo or a silicide.", "That check is of clean faces. Among spectators only two values were checked, water's binding among O on Ru and CO's barrier to burning among O on Rh (with 0.44 of a layer, against the measured 0.5), and the mean absolute error was 0.18 eV (20% of the mean size) in rev-vdW-DF2, 0.33 (37%) in r²SCAN+rVV10, 0.18 (21%) in optB88-vdW and 0.27 (30%) in RPBE. These are too few for a pass.", "A lower arrangement may exist. A fragment that is no step's reactant has seldom had such a start.", "Of 161 random states and tops on covered faces, a search twice as long from another seed found one lower by over 0.1 eV for 29 (18%), by 1.12 eV at most, and only a higher one for 25. It found one for 1 of the 2 that had none.", "In 14 random cases with no spin in the narrower cells, VASP's r²SCAN+rVV10 gave the saddles' heights over their two ends within 0.008 eV of this program's on average (1.0% of their mean size), and 0.04 eV at worst."], "outcome": "The top is a saddle that was converged on DFT's forces, with a negative curvature along its mode. DFT relaxations from its two sides gave the structures before and after it. Those could stop at 0.05 eV/Å, so either may be a shelf and no true minimum.", "top_above_the_reactants_eV": {"covered": {"rev-vdW-DF2": 0.57, "r²SCAN+rVV10": 0.64, "optB88-vdW": 0.6, "RPBE": 0.85, "range": "0.28 eV, 42% of their mean size (0.07 eV without RPBE)"}, "clean": {"rev-vdW-DF2": 0.58, "r²SCAN+rVV10": 0.68, "optB88-vdW": 0.6, "RPBE": 0.85}}, "top_above_the_free_molecule_eV": {"covered": {"rev-vdW-DF2": 0.26, "r²SCAN+rVV10": 0.32, "optB88-vdW": 0.21, "RPBE": 1.05, "range": "0.84 eV, 183% of their mean size (0.11 eV without RPBE)", "signs": "agree"}, "clean": {"rev-vdW-DF2": 0.22, "r²SCAN+rVV10": 0.31, "optB88-vdW": 0.15, "RPBE": 1.04}}, "top_above_the_products_eV": {"covered": {"rev-vdW-DF2": 1.57, "r²SCAN+rVV10": 1.76, "optB88-vdW": 1.79, "RPBE": 1.75, "range": "0.22 eV, 13% of their mean size (0.22 eV without RPBE)"}, "clean": {"rev-vdW-DF2": 1.45, "r²SCAN+rVV10": 1.69, "optB88-vdW": 1.45, "RPBE": 1.58}}, "reaction_energy_eV": {"covered": {"rev-vdW-DF2": -1.0, "r²SCAN+rVV10": -1.12, "optB88-vdW": -1.18, "RPBE": -0.91, "range": "0.27 eV, 26% of their mean size (0.18 eV without RPBE)", "signs": "agree"}, "clean": {"rev-vdW-DF2": -0.87, "r²SCAN+rVV10": -1.01, "optB88-vdW": -0.86, "RPBE": -0.74}}, "rise_of_the_top_from_the_clean_face_eV": {"rev-vdW-DF2": 0.03, "r²SCAN+rVV10": 0.01, "optB88-vdW": 0.05, "RPBE": 0.01, "range": "0.04 eV, of values near zero (0.04 eV without RPBE)", "signs": "too near zero to tell"}, "rates": {"about": "By transition-state theory, at kT/h over the highest in free energy of the top and the two sides, with no tunnelling, diffusion or count of equivalent paths. Where two fragments meet, a constant is per site, and is to be multiplied by both coverages. The adsorbate's atoms vibrate harmonically on a rigid slab, with imaginary modes and those under 50 cm⁻¹ raised to that, which understates the entropy of what is loosely bound. They leave out the layer's own vibrations and the entropy of its arrangements.", "°C": [200, 300, 400], "forward": {"rev-vdW-DF2_zero_point_change_to_the_top_eV": -0.03, "rev-vdW-DF2_prefactor_over_the_top_at_300_°C_per_s": "1.0e+12", "log10_rate_constant_per_s": {"rev-vdW-DF2": [6.2, 7.2, 8.0], "r²SCAN+rVV10": [5.5, 6.6, 7.5], "optB88-vdW": [5.9, 7.0, 7.7], "RPBE": [3.3, 4.8, 5.9], "range": [2.9, 2.4, 2.1], "range_without_RPBE": [0.7, 0.6, 0.5]}}, "backward": {"rev-vdW-DF2_zero_point_change_to_the_top_eV": -0.01, "rev-vdW-DF2_prefactor_over_the_top_at_300_°C_per_s": "2.8e+12", "log10_rate_constant_per_s": {"rev-vdW-DF2": [-4.2, -1.3, 0.7], "r²SCAN+rVV10": [-6.2, -3.0, -0.7], "optB88-vdW": [-6.5, -3.2, -0.9], "RPBE": [-6.2, -2.9, -0.6], "range": [2.3, 1.9, 1.6], "range_without_RPBE": [2.3, 1.9, 1.6]}}, "from_the_gas": {"about": "Of an ideal gas that is trapped at every collision, and then either leaves or takes this step, on 15 sites a nm².", "collisions_per_site_and_s_at_10_Pa": [8000.0, 7300.0, 6700.0], "log10_chance_per_collision": {"rev-vdW-DF2": [-6.7, -6.0, -5.5], "r²SCAN+rVV10": [-7.3, -6.5, -6.0], "optB88-vdW": [-6.1, -5.6, -5.1], "RPBE": [-15.1, -13.0, -11.5], "range": [9.0, 7.4, 6.4], "range_without_RPBE": [1.2, 0.9, 0.9]}}}, "in_rev-vdW-DF2": {"apart": {"SiH2Cl2*": "no bond to the slab", "Cl*": "Cl to 1 Si", "SiH2Cl*": "Si to 1 Si"}, "along_the_path": {"before": {"eV_against_the_top_on_the_structures_mesh": -0.55, "parting_Si2–Cl5_Å": 2.06, "bonded": "no bond to the slab"}, "top": {"eV_against_the_top_on_the_structures_mesh": 0.0, "parting_Si2–Cl5_Å": 2.19, "bonded": "Si to 1 Si"}, "after": {"eV_against_the_top_on_the_structures_mesh": -1.02, "parting_Si2–Cl5_Å": 3.76, "bonded": "Si to 1 Si; Cl to 1 Si"}}, "at_the_top": {"bonds_to_the_slab_Å": {"Si2–Si(l)": [2.61]}, "own_bonds_Å": {"Cl1–Si2": 2.19, "Si2–H3": 1.49, "Si2–H4": 1.49, "Si2–Cl5": 2.19}, "bader_charge_e": -0.32, "bader_charges_e": {"Cl1": -0.72, "Si2": 2.38, "H3": -0.63, "H4": -0.63, "Cl5": -0.72}, "work_function_eV": {"the_layer_alone": 4.77, "with_it": 5.16}, "wavenumbers_cm-1": "112i 28 37 51 87 106 163 326 391 487 669 907 910 2121 2145", "structure_Å": "Cl1 0.00 0.00 5.04; Si2 1.66 1.41 5.31; H3 2.95 0.67 5.24; H4 1.32 1.60 6.74; Cl5 2.03 3.56 5.04; Si(l) 1.57 1.46 2.70"}}, "notes": ["SiH2Cl2* is taken as it lands from the gas, with no full bond from its Si to the slab. A form with one may be much lower, and may be the one in which it lands on another face.", "In RPBE the reactant lies above the free molecule at this structure, so barriers and rates from that state mean little there."], "doubts": ["Some of these results are doubtful; see the notes after them."], "notes_on_the_results": {"doubts": ["SiH2Cl* moves an atom of the slab or the layer by 1.37 Å, so it doesn't simply lie on the face as that was cut."]}, "run_times": ["a search for a fragment's layers with the learned potential PET-MAD (129 atoms): 3,088 s on 16 vCPUs (AMD EPYC).", "anneals by molecular dynamics, and relaxations with a learned potential, and not DFT (126 atoms): 99 s on one shared H100.", "relaxations with a learned potential, and not DFT (126 atoms): 1 s on one shared H100.", "rev-vdW-DF2 relaxation of a slab in our DFT code (126 atoms): 89 s on 16 vCPUs (AMD EPYC).", "rev-vdW-DF2 single point on a slab in our DFT code, with a search for lower electronic states, 4 runs (126 to 131 atoms): 61 to 605 s each on 16 vCPUs (AMD EPYC, Intel Xeon).", "a search for a fragment's poses with the learned potential PET-MAD (131 atoms): 504 s on 16 vCPUs (AMD EPYC).", "a search for a step's saddles with the learned potential PET-MAD (131 atoms): 1,465 s on 16 vCPUs (Intel Xeon).", "rev-vdW-DF2 search for a saddle and its ends in our DFT code, with the learned potential PET-MAD choosing the steps (131 atoms): 1,764 s on 16 vCPUs (Intel Xeon).", "r²SCAN+rVV10 single point on a slab in our DFT code, with a search for lower electronic states, 2 runs (126 to 131 atoms): 191 to 257 s each on 16 vCPUs (AMD EPYC).", "optB88-vdW single point on a slab in our DFT code, with a search for lower electronic states, 2 runs (126 to 131 atoms): 156 to 178 s each on 16 vCPUs (Intel Xeon).", "RPBE single point on a slab in our DFT code, with a search for lower electronic states, 2 runs (126 to 131 atoms): 45 to 77 s each on 16 vCPUs (AMD EPYC, Intel Xeon).", "rev-vdW-DF2 force constants of an adsorbate by finite differences in our DFT code (131 atoms): 580 s on 16 vCPUs (AMD EPYC)."]}